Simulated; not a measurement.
{"formula": "Cu4CoS4", "space_group": "I-42m", "property": "magnetic ground state among collinear orders", "method": {"name": "r²SCAN", "program": "dft", "known_error": "On metals of V to Ni other than oxides and halides in our tests, it told rightly whether a magnet has a net moment or is an antiferromagnet in 82 of 96, made strong magnets' net moments 14% too large on average, and gave moments to 13 of 22 that have no magnetic order. Its competing phases and elements may have used any of our builds. Put on one zero, their energies agreed within 0.13 meV per atom in nine of ten, but about one magnetic run in fifty ended in another state."}, "notes": ["The moments are spins alone, and a site's is that within a sphere whose radius is about 0.4 of its atom's shortest bond.", "A label such as Cu1 counts that element's sites, in the structure's order.", "Plain r²SCAN's moments in the antiferromagnetic metals that we tested were about right where the measured ones are large, but 1 to 2 μB too high where those are about 2 μB or less. Plain r²SCAN also gives moments, small or large, to many metals that have no magnetic order."], "caution": "Some of these results are doubtful; see the notes after them.", "structure": {"cell": {"a": 5.27, "c": 10.622}, "sites": [["Cu", "4c", 0, 0.5, 0], ["Cu", "4e", 0, 0, 0.2486], ["Co", "2a", 0, 0, 0], ["S", "8i", 0.2494, 0.2494, 0.1246]], "relaxed_in": "r²SCAN", "starting_structure": "a calculated one from the Alexandria database"}, "values": {"magnetic_order": "antiferromagnetic", "kind_of_order_is_decided_in_this_method": true, "net_moment_μB_per_formula_unit": 0.0, "site_moments_μB": {"Cu1": [0.21, -0.21, 0.0], "Cu2": [0.11, -0.11], "Co": [2.23, -2.23], "S": [0.15, -0.15]}, "list_of_orders": [{"order": "the ground state's order (spins opposed in half of the Co–Co pairs at 5.28 Å and half at 6.48 Å)", "energy_meV_per_magnetic_atom": -110}, {"order": "spins opposed in none of the Co–Co pairs at 5.28 Å and all at 6.48 Å", "energy_meV_per_magnetic_atom": -106}, {"order": "spins opposed in all of the Co–Co pairs at 5.28 Å and half at 6.48 Å", "energy_meV_per_magnetic_atom": -7.7}, {"order": "parallel spins", "energy_meV_per_magnetic_atom": 0}]}, "ground_state": {"method": "r²SCAN", "program": "dft", "energy_above_hull_meV_per_atom": 36}, "notes_on_the_results": {"notes": ["By their coarse meshes of k-points, the list's energies can be several meV off.", "Spins are opposed in half of the Co–Co pairs at 5.27 Å and in half at 6.49 Å. The spins form alternating (101) layers, 4.7 Å apart.", "This is the lowest state found from seven collinear starts. The list's distances and energies, per Co, are from rougher runs with fewer k-points, on the structure to which parallel spins first relaxed. With the two compared states relaxed and with the full k-points, this state lies 107 meV per Co below parallel spins. The list leaves out the state without moments, which lies at +655.", "Parallel spins gain 11.1 meV per Co on leaving the crystal's symmetry, under which the electrons share a degenerate level's orbitals equally. That comes from filling some of those orbitals rather than others, together with the distortion, and mostly from the filling if the atoms hardly move. The comparison of the orders allows for it.", "In its magnetic order, a distortion strains the crystal by up to 0.4% and shifts atoms by up to 0.01 Å, which is averaged out in the structure that is given.", "The ground state's bands, in r²SCAN, touch or overlap only slightly, and that functional can close a real gap."]}}